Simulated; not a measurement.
{"material": "Au₂Ga on ZnO(0001)", "family": "contacts to zinc oxide and gallium oxide", "design": {"semiconductor": "ZnO", "face": "(0001)", "contact": "Au2Ga"}, "name": "Au₂Ga on ZnO(0001)", "semiconductor": "ZnO", "semiconductor_face": "(0001)", "contact": "Au2Ga", "contact_structure": "relaxed from COD 1510410", "contact_space_group": "Cmc2_1", "spin": "none, so any magnetic order is left out", "terminating_element": null, "segregated_element": null, "method": "Periodic cells of alternating semiconductor and contact, each with two interfaces and its own orientation of the contact, which takes the strain. The learned potential PET-MAD chose each cell's endings and arrangement. Our DFT code then relaxed all but the semiconductor's middle in r²SCAN (PAW, 480 eV). A barrier joins r²SCAN's Fermi level to the bulk's HSE06 band edges through the electrostatic potential in that middle, with spin–orbit coupling in the valence edge. It is the named face's, and the interface energy is the mean of that face's and the opposite one's. The interface energy is against the bulk semiconductor and the strained contact, whose strain energy is the learned potential's, at the chemical potentials given, which are in the middle of any range that is left free, and against the pure element for any added atoms. That with no reservoir has each cell at the potentials that favour it least, of those that the two crystals allow. A relaxation has settled once its forces are under 0.12 eV/Å and the next step promises under 0.03 eV, or once they are under 0.35 eV/Å and two steps have gained under 0.03 eV.", "check_against_measurements": {"summary": "This method failed its comparison with measurements on such contacts. Against published electron barriers of 28 contacts on ZnO and β-Ga₂O₃, it was 0.57 eV off (root mean square), and 0.28 eV too low on average. The difference between two contacts was 0.75 eV off, which is worse than the 0.25 eV of predicting none, as it makes barriers vary with the metal far more than measured ones do. Compounds and interface energies are unchecked. That comparison came before the search was made to favour stoichiometric faces, and a rerun of most of its cases was still worse than predicting none. The calculated gaps of ZnO and β-Ga₂O₃ are only 2.50 and 4.19 eV, against a measured 3.35 (as quoted in Allen's thesis, University of Canterbury, 2008) and 4.88 (as quoted by Mock et al., Physical Review B 96, 245205, 2017), so hole barriers are probably too low. So these values are this method's, and aren't known to be a real contact's.", "properties": {}}, "notes": ["with one cell, the barrier is that of the arrangement found, and another search could give a different one", "on this polar face the barrier is rough, as the potential's slope in the semiconductor's middle is followed in a straight line to the face", "every interface is clean and at 0 K; the search lets the outer 3 to 4 Å of each crystal mix, which for a reactive metal can take up most or all of the contact, as that may be only 11 Å thick", "the search is short and can miss the lowest arrangement, and the barriers have no image lowering or band bending", "the k-mesh is shifted to leave out the zone's centre, so states at a band's very edge aren't sampled; a negative barrier means that the Fermi level lies in the band, and its size is rough", "VASP supplied the band edges' small steps from the k-mesh to the true extrema, and the spin–orbit shift", "in choosing the cells, any more or less O than a stoichiometric face has was priced at whichever end of the semiconductor's range of chemical potentials favours it least", "the search could add or remove outer atoms, so the element that meets the contact needn't be the one that usually ends this face"], "caution": "Some of these results are doubtful; see the notes after them.", "electron_barrier_eV": 0.22, "hole_barrier_eV": 2.28, "hse06_band_gap_eV": 2.5, "interface_energy_J_per_m2": 0.51, "interface_energy_with_no_reservoir_J_per_m2": 0.66, "values_are": "means over the cells", "cells_without_a_result": 0, "barrier_standard_error_eV": 0.27, "barrier_standard_error_is": "from the 0.27 eV by which such a contact's cells usually scatter", "chemical_potentials_against_the_elements_eV": {"Zn": -1.64, "O": -1.64, "Au": -0.1, "Ga": -0.21}, "cells": [{"contact_face": "(001)", "contact_strains_percent": [-3.8, -5.7], "area_angstrom2": 54.5, "formula": "Au32Ga21O54Zn54", "electron_barrier_eV": 0.22, "hole_barrier_eV": 2.28, "interface_energy_J_per_m2": 0.51, "rough_electron_barrier_at_the_opposite_face_eV": 0.24, "k_mesh": [4, 4, 1], "largest_force_eV_per_angstrom": 0.068, "relaxation_settled": true, "thickest_mixed_layer_angstrom": 0.0, "contact_atoms": 53, "contact_atoms_over_3.6_angstrom_from_the_semiconductors": 38, "structure_from_the_learned_potential": {"lattice_angstrom": [[-6.478, 0.0, 0.0], [1.619, -8.415, 0.0], [-0.218, 3.104, 41.067]], "species": ["Au", "Au", "Au", "Au", "Au", "Au", "Au", "Au", "Ga", "Ga", "Ga", "Ga", "O", "O", "O", "O", "Zn", "Zn", "O", "O", "Zn", "Zn", "Zn", "Zn", "O", "O", "O", "O", "O", "O", "Zn", "Zn", "Zn", "Zn", "Zn", "Zn", "O", "O", "O", "O", "O", "O", "Zn", "Zn", "Zn", "Zn", "Zn", "Zn", "O", "O", "O", "O", "O", "O", "Zn", "Zn", "Zn", "Zn", "Zn", "Zn", "O", "O", "O", "O", "O", "O", "Zn", "Zn", "Zn", "Zn", "Zn", "Zn", "O", "O", "O", "O", "O", "O", "Zn", "Zn", "Zn", "Zn", "Zn", "Zn", "O", "O", "O", "O", "O", "O", "Zn", "Zn", "Zn", "Zn", "Zn", "Zn", "Zn", "O", "O", "O", "O", "O", "Zn", "Zn", "Zn", "O", "Zn", "Zn", "O", "Zn", "O", "Zn", "O", "O", "O", "Zn", "Zn", "Zn", "O", "Zn", "Ga", "Au", "Au", "Ga", "Ga", "Au", "Ga", "Au", "Ga", "Au", "Au", "Au", "Au", "Ga", "Ga", "Ga", "Ga", "Au", "Au", "Au", "Au", "Au", "Au", "Au", "Au", "Ga", "Ga", "Ga", "Ga", "Au", "Au", "Au", "Au", "Au", "Au", "Au", "Au", "Ga", "Ga", "Ga", "Ga"], "cartesian_positions_angstrom": [[-6.544, -0.354, -15.649], [-1.606, -8.748, -15.653], [-4.735, -5.898, -14.722], [-1.761, -5.672, -14.637], [-3.335, -3.257, -14.352], [0.142, -3.734, -13.924], [-1.516, -8.491, -12.919], [1.505, -8.446, -12.921], [-1.566, -2.241, -12.76], [-0.013, -6.214, -12.767], [-4.898, -2.032, -12.698], [-3.219, -6.483, -12.695], [-4.847, -2.726, -10.878], [-1.626, -2.771, -10.89], [-3.238, -5.689, -10.925], [0.001, -5.652, -10.906], [-3.246, -3.766, -10.292], [0.011, -3.739, -10.277], [-3.235, 0.002, -10.505], [0.0, -0.002, -10.498], [-4.868, -6.542, -10.065], [-1.607, -6.539, -10.062], [-1.621, -0.931, -10.01], [-4.853, -0.9, -9.972], [-3.239, -3.751, -8.308], [0.004, -3.742, -8.296], [-1.616, -6.505, -8.123], [-4.859, -6.506, -8.125], [-1.619, -0.956, -8.056], [-4.855, -0.949, -8.03], [-4.864, -8.398, -7.477], [-1.612, -8.396, -7.474], [-1.622, -2.85, -7.546], [-4.853, -2.849, -7.54], [-3.239, -5.569, -7.5], [0.002, -5.564, -7.496], [-3.239, -5.597, -5.546], [-4.857, -2.822, -5.572], [0.0, -5.595, -5.543], [-1.62, -2.822, -5.576], [-1.618, -8.406, -5.51], [-0.002, 0.008, -5.512], [-4.858, -6.538, -4.894], [-0.001, -3.731, -4.892], [-1.62, -6.537, -4.894], [-3.239, -3.733, -4.892], [-4.859, -0.946, -4.906], [-1.62, -0.949, -4.904], [-4.858, -6.545, -2.929], [0.0, -3.74, -2.929], [-1.619, -6.545, -2.929], [-3.239, -3.74, -2.929], [-4.858, -0.935, -2.929], [-1.619, -0.935, -2.929], [-3.239, -5.61, -2.296], [-4.858, -2.805, -2.296], [0.0, -5.61, -2.296], [-1.619, -2.805, -2.296], [-1.619, -8.415, -2.296], [0.0, 0.0, -2.296], [-3.239, -5.61, -0.316], [-4.858, -2.805, -0.316], [0.0, -5.61, -0.316], [-1.619, -2.805, -0.316], [-1.619, -8.415, -0.316], [0.0, 0.0, -0.316], [-4.858, -6.545, 0.316], [0.0, -3.74, 0.316], [-1.619, -6.545, 0.316], [-3.239, -3.74, 0.316], [-4.858, -0.935, 0.316], [-1.619, -0.935, 0.316], [-4.858, -6.545, 2.296], [0.0, -3.74, 2.296], [-1.619, -6.545, 2.296], [-3.239, -3.74, 2.296], [-4.858, -0.935, 2.296], [-1.619, -0.935, 2.296], [-3.239, -5.61, 2.929], [-4.858, -2.805, 2.929], [0.0, -5.61, 2.929], [-1.619, -2.805, 2.929], [-1.619, -8.415, 2.929], [0.0, 0.0, 2.929], [-3.237, -5.608, 4.916], [-4.862, -2.817, 4.913], [-0.004, -5.605, 4.914], [-1.62, -2.819, 4.914], [-1.617, -8.407, 4.915], [-0.001, 0.003, 4.915], [-4.862, -6.535, 5.515], [-0.001, -3.743, 5.548], [-1.619, -6.536, 5.532], [-3.242, -3.742, 5.541], [-4.855, -0.946, 5.499], [-1.622, -0.949, 5.503], [-1.623, -2.825, 8.147], [-4.848, -0.955, 7.487], [-1.62, -6.527, 7.532], [-4.867, -6.528, 7.509], [-3.25, -3.736, 7.535], [-1.625, -0.968, 7.493], [-4.859, -8.422, 8.016], [-1.616, -8.418, 8.056], [0.003, -5.608, 8.164], [0.003, -3.744, 7.545], [-4.865, -2.802, 8.158], [-3.252, -5.603, 8.134], [-6.468, -0.028, 9.985], [-1.606, -0.956, 10.67], [-1.587, -8.421, 10.046], [0.004, -3.745, 10.863], [-3.267, -5.587, 10.135], [0.014, -5.618, 10.182], [-4.876, -2.774, 10.168], [-4.846, -0.885, 10.718], [-4.841, -6.611, 10.76], [-1.621, -6.555, 10.732], [-1.631, -2.848, 10.153], [-3.273, -3.734, 10.837], [-1.768, -2.003, 13.334], [-0.733, 0.23, 12.868], [-2.845, -7.602, 12.826], [-1.76, -5.412, 13.427], [-4.983, -5.883, 13.704], [-3.594, -3.68, 13.458], [-5.006, -1.526, 13.621], [0.085, -3.738, 13.465], [-2.599, 0.526, 14.572], [-3.32, -5.862, 15.652], [-0.267, -5.662, 15.707], [-3.278, -1.671, 15.701], [-0.266, -1.636, 15.563], [-0.226, -3.596, 17.302], [-3.43, -3.724, 17.2], [-0.169, -7.793, 17.202], [-3.49, -8.22, 16.576], [-1.885, -5.75, 18.202], [-5.056, -5.682, 18.052], [-0.149, -0.975, 18.355], [-3.558, -0.768, 18.453], [-1.894, -3.122, 19.281], [-5.003, -3.155, 19.305], [-0.133, -7.322, 19.907], [-3.59, -7.303, 19.922], [-1.844, -5.371, 20.846], [-5.084, -5.3, 20.865], [-1.838, -1.252, 20.995], [-5.08, -1.253, 20.999], [-0.228, -3.279, 21.752], [-3.428, -3.296, 21.785], [-3.452, 0.356, 22.298], [-0.233, 0.327, 22.38], [-0.239, -5.804, 22.95], [-3.456, -5.839, 22.969], [-1.847, -1.631, 23.726], [-5.045, -1.633, 23.712], [-0.249, -3.595, 24.48], [-3.408, -3.676, 24.427], [-0.182, -7.755, 24.883], [-3.607, -7.728, 24.855]]}, "structure_relaxed_in_r2scan": {"lattice_angstrom": [[-6.478, 0.0, 0.0], [1.619, -8.415, 0.0], [-0.244, 2.893, 40.782]], "species": ["Au", "Au", "Au", "Au", "Au", "Au", "Au", "Au", "Ga", "Ga", "Ga", "Ga", "O", "O", "O", "O", "Zn", "Zn", "O", "O", "Zn", "Zn", "Zn", "Zn", "O", "O", "O", "O", "O", "O", "Zn", "Zn", "Zn", "Zn", "Zn", "Zn", "O", "O", "O", "O", "O", "O", "Zn", "Zn", "Zn", "Zn", "Zn", "Zn", "O", "O", "O", "O", "O", "O", "Zn", "Zn", "Zn", "Zn", "Zn", "Zn", "O", "O", "O", "O", "O", "O", "Zn", "Zn", "Zn", "Zn", "Zn", "Zn", "O", "O", "O", "O", "O", "O", "Zn", "Zn", "Zn", "Zn", "Zn", "Zn", "O", "O", "O", "O", "O", "O", "Zn", "Zn", "Zn", "Zn", "Zn", "Zn", "Zn", "O", "O", "O", "O", "O", "Zn", "Zn", "Zn", "O", "Zn", "Zn", "O", "Zn", "O", "Zn", "O", "O", "O", "Zn", "Zn", "Zn", "O", "Zn", "Ga", "Au", "Au", "Ga", "Ga", "Au", "Ga", "Au", "Ga", "Au", "Au", "Au", "Au", "Ga", "Ga", "Ga", "Ga", "Au", "Au", "Au", "Au", "Au", "Au", "Au", "Au", "Ga", "Ga", "Ga", "Ga", "Au", "Au", "Au", "Au", "Au", "Au", "Au", "Au", "Ga", "Ga", "Ga", "Ga"], "cartesian_positions_angstrom": [[-6.617, -0.156, -15.782], [-1.495, -8.888, -15.829], [-4.701, -5.791, -14.726], [-1.694, -5.83, -14.574], [-3.344, -3.205, -14.34], [0.12, -3.73, -13.914], [-1.511, -8.467, -13.033], [1.496, -8.355, -12.951], [-1.538, -2.183, -12.736], [0.05, -6.189, -12.739], [-4.961, -1.961, -12.681], [-3.244, -6.47, -12.68], [-4.853, -2.736, -10.878], [-1.633, -2.776, -10.875], [-3.238, -5.705, -10.906], [0.003, -5.663, -10.875], [-3.253, -3.767, -10.308], [0.006, -3.736, -10.285], [-3.241, -0.013, -10.458], [-0.001, -0.025, -10.344], [-4.867, -6.563, -10.044], [-1.606, -6.565, -10.055], [-1.636, -0.937, -9.994], [-4.843, -0.918, -9.955], [-3.243, -3.763, -8.304], [-0.0, -3.749, -8.289], [-1.618, -6.508, -8.099], [-4.861, -6.5, -8.086], [-1.632, -0.974, -8.012], [-4.849, -0.969, -7.987], [-4.866, -8.409, -7.507], [-1.615, -8.401, -7.475], [-1.628, -2.863, -7.55], [-4.854, -2.864, -7.543], [-3.238, -5.573, -7.495], [-0.002, -5.566, -7.493], [-3.239, -5.6, -5.529], [-4.858, -2.833, -5.559], [-0.001, -5.599, -5.528], [-1.621, -2.833, -5.564], [-1.619, -8.409, -5.493], [-0.002, 0.003, -5.512], [-4.859, -6.546, -4.907], [-0.002, -3.734, -4.898], [-1.62, -6.541, -4.901], [-3.239, -3.736, -4.896], [-4.862, -0.949, -4.923], [-1.617, -0.952, -4.921], [-4.858, -6.545, -2.929], [0.0, -3.74, -2.929], [-1.619, -6.545, -2.929], [-3.239, -3.74, -2.929], [-4.858, -0.935, -2.929], [-1.619, -0.935, -2.929], [-3.239, -5.61, -2.296], [-4.858, -2.805, -2.296], [0.0, -5.61, -2.296], [-1.619, -2.805, -2.296], [-1.619, -8.415, -2.296], [0.0, 0.0, -2.296], [-3.239, -5.61, -0.316], [-4.858, -2.805, -0.316], [0.0, -5.61, -0.316], [-1.619, -2.805, -0.316], [-1.619, -8.415, -0.316], [0.0, 0.0, -0.316], [-4.858, -6.545, 0.316], [0.0, -3.74, 0.316], [-1.619, -6.545, 0.316], [-3.239, -3.74, 0.316], [-4.858, -0.935, 0.316], [-1.619, -0.935, 0.316], [-4.858, -6.545, 2.296], [0.0, -3.74, 2.296], [-1.619, -6.545, 2.296], [-3.239, -3.74, 2.296], [-4.858, -0.935, 2.296], [-1.619, -0.935, 2.296], [-3.239, -5.61, 2.929], [-4.858, -2.805, 2.929], [0.0, -5.61, 2.929], [-1.619, -2.805, 2.929], [-1.619, -8.415, 2.929], [0.0, 0.0, 2.929], [-3.237, -5.586, 4.91], [-4.857, -2.804, 4.907], [-0.001, -5.586, 4.909], [-1.62, -2.804, 4.909], [-1.62, -8.397, 4.907], [-0.001, 0.013, 4.91], [-4.858, -6.522, 5.531], [0.001, -3.719, 5.571], [-1.619, -6.523, 5.54], [-3.239, -3.721, 5.576], [-4.856, -0.935, 5.529], [-1.624, -0.935, 5.531], [-1.62, -2.782, 8.224], [-4.856, -0.937, 7.503], [-1.621, -6.505, 7.519], [-4.857, -6.505, 7.509], [-3.244, -3.696, 7.562], [-1.633, -0.938, 7.505], [-4.863, -8.397, 8.071], [-1.627, -8.39, 8.106], [0.002, -5.572, 8.163], [0.002, -3.692, 7.555], [-4.861, -2.773, 8.238], [-3.242, -5.575, 8.171], [-6.502, 0.012, 10.025], [-1.639, -0.857, 10.772], [-1.65, -8.382, 10.074], [-0.0, -3.704, 10.923], [-3.255, -5.546, 10.151], [0.005, -5.536, 10.136], [-4.866, -2.739, 10.247], [-4.891, -0.836, 10.822], [-4.87, -6.551, 10.771], [-1.626, -6.537, 10.79], [-1.624, -2.763, 10.229], [-3.251, -3.7, 10.919], [-1.696, -1.582, 13.453], [-1.576, 0.833, 12.824], [-3.552, -7.652, 12.919], [-1.649, -5.523, 13.154], [-4.946, -5.491, 13.338], [-3.263, -3.576, 13.614], [-4.902, -1.613, 13.582], [-0.072, -3.542, 13.656], [-3.275, 0.532, 14.742], [-3.31, -5.958, 15.353], [-0.138, -5.841, 15.447], [-3.202, -1.717, 15.826], [-0.124, -1.568, 15.702], [-0.113, -3.82, 17.035], [-3.303, -3.967, 16.925], [-0.018, -7.985, 16.969], [-3.577, -8.059, 16.841], [-1.829, -6.047, 17.946], [-4.951, -5.846, 17.846], [-0.178, -1.087, 18.538], [-3.47, -0.762, 18.462], [-1.796, -3.371, 18.979], [-4.868, -3.219, 18.937], [-0.03, -7.331, 19.81], [-3.583, -7.389, 19.949], [-1.868, -5.476, 20.559], [-5.035, -5.252, 20.564], [-1.901, -1.37, 20.72], [-4.931, -1.386, 20.837], [-0.197, -3.199, 21.496], [-3.332, -3.439, 21.544], [-3.337, 0.287, 22.17], [-0.345, 0.124, 22.39], [-0.211, -5.766, 22.516], [-3.491, -6.024, 22.661], [-2.021, -1.782, 23.625], [-4.968, -1.692, 23.506], [-0.263, -3.661, 24.206], [-3.391, -3.944, 24.222], [0.034, -7.98, 24.932], [-3.736, -7.805, 24.741]]}}], "notes_on_the_results": {"notes": ["at electron barriers under 0.37 eV the Fermi level is inside r²SCAN's own conduction band, whose electrons may hold the barrier up", "the search could add or remove atoms at the chemical potentials given, as if from a reservoir, and the interface energy includes what that gained; had the two crystals been their only source, with pure elements left over, the same cells would give 0.66 J/m², or less if those elements reacted in turn", "the learned potential has this contact's own cell up to 4% from r²SCAN's, so its choice of cells, and the strain energy that the interface energy rests on, are less sure"]}, "run_times": ["structure search with the learned potential PET-MAD (161 atoms): 904 s on 16 vCPUs (AMD EPYC).", "r²SCAN relaxation in our DFT code (161 atoms): 388 s on 16 vCPUs (Intel Xeon).", "r²SCAN single point in our DFT code (161 atoms): 948 s on 16 vCPUs (AMD EPYC)."]}